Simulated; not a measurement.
{"material": "amorphous Zr₀.₈Si₀.₂O₁.₇₁N₀.₁₉ on 4H-SiC", "family": "amorphous insulators on GaN and silicon carbide", "design": {"channel": "4H-SiC", "host": "Zr", "guest": "Si", "share": 0.2, "nitrogen": 0.1}, "what": "one periodic stack of amorphous Zr₀.₈Si₀.₂O₁.₇₁N₀.₁₉ and 4H-SiC(0001), with two interfaces", "formula": "Zr28C120H24N8O70Si127", "method": "Quenched from the melt with the learned potential PET-MAD, and partly relaxed in r²SCAN with the channel's inner planes held. The barriers use this stack's line-up, HSE06 edges for the channel, and dielectric-dependent PBE0 edges for the vibrating glass. The channel is two mirrored halves, whose backs are capped with hydrogen and face each other across a gap.", "check_against_measurements": {"summary": "Barriers for holes were compared with 18 photoemission values from three groups, mostly of simple oxides on GaN. A change of insulator within one group's values was 0.63 eV off, against 1.03 eV for predicting no change, but among the metal oxides alone it was hardly better than predicting no change. Barriers for electrons failed the same check (1.6 eV off, no better than no change), and oxynitrides, the interface's own dipole and the other properties are unchecked.", "properties": {"barrier for holes": {"bar": "missed, with an error in a change of 0.63 eV, where 0.5 was allowed and predicting no change gives 1.03", "least_change_taken_as_resolved": "0.65 eV"}}, "failed": {"barrier for electrons": "an error in a change of 1.63 eV, against a bar of 0.50 and 1.60 for predicting no change"}}, "known_limit": "Against 12 measured cases on GaN and SiC, ten of this method's conduction edges were within about 0.8 eV, as often high as low. MgO's was about 3 eV too low, and that of an oxide of Al and Ti 1.5 eV too high. So a change in the barrier for electrons between insulators was no better than predicting none.", "caveats": ["By our own rule, a cell is partly crystallised if its cations' strongest Bragg peak is over half a perfect crystal's. Glassy ones have 0.15 to 0.4 of it, and some lie between.", "The hybrid's gaps of these glasses can miss those of real films by about 2 eV either way. Silica's is 9.9 eV against a measured 8.9 (Afanas'ev and Stesmans, 2000), and MgO's barriers on GaN are 2.3 eV for holes and 0.1 for electrons, against a measured 1.2 and 2.8 (Supardan and colleagues, 2019)."], "quench_ps": 13.8, "partly_crystallised": false, "strongest_bragg_peak_of_the_cations": 0.26, "barriers_ev": {"electrons": 0.224, "holes": 1.822}, "r2scan_gap_at_one_k_point_ev": 2.513, "largest_force_left_ev_angstrom": 0.291, "structure_from_learned_potential": {"lattice_angstrom": [[9.228, 5.328, 0.0], [-9.228, 5.328, 0.0], [0.0, 0.0, 44.303]], "sites_fractional": [["Si", 0.9997, 0.5072, 0.6203], ["Si", 0.1669, 0.8367, 0.6182], ["Si", 0.9965, 0.0004, 0.6193], ["Si", 0.1665, 0.3339, 0.6188], ["Si", 0.3313, 0.6694, 0.6168], ["Si", 0.3308, 0.1658, 0.6191], ["Si", 0.4921, 0.5016, 0.6167], ["Si", 0.662, 0.8325, 0.6175], ["Si", 0.4966, 0.001, 0.6203], ["Si", 0.6683, 0.3336, 0.6207], ["Si", 0.8317, 0.6685, 0.6193], ["Si", 0.8292, 0.1648, 0.6197], ["C", 0.1644, 0.6695, 0.6042], ["C", 0.3325, 0.002, 0.6046], ["C", 0.1651, 0.1659, 0.6048], ["C", 0.3274, 0.5007, 0.6025], ["C", 0.4988, 0.837, 0.6039], ["C", 0.4991, 0.3337, 0.6061], ["C", 0.6644, 0.6666, 0.6045], ["C", 0.8307, 0.0002, 0.6045], ["C", 0.6643, 0.1665, 0.6053], ["C", 0.8312, 0.5011, 0.6053], ["C", 0.9988, 0.8348, 0.6047], ["C", 0.9974, 0.3353, 0.6067], ["Si", 0.1657, 0.6669, 0.5617], ["Si", 0.3332, 0.0004, 0.5619], ["Si", 0.1665, 0.1662, 0.562], ["Si", 0.3319, 0.4999, 0.561], ["Si", 0.5001, 0.8346, 0.5616], ["Si", 0.5, 0.333, 0.5623], ["Si", 0.6666, 0.6667, 0.5617], ["Si", 0.8329, 0.0003, 0.5619], ["Si", 0.6662, 0.1665, 0.5624], ["Si", 0.8329, 0.4999, 0.5624], ["Si", 0.9999, 0.8336, 0.562], ["Si", 0.9994, 0.3339, 0.5627], ["C", 0.1667, 0.5, 0.5476], ["C", 0.3333, 0.8333, 0.5476], ["C", 0.1667, 1.0, 0.5476], ["C", 0.3333, 0.3333, 0.5476], ["C", 0.5, 0.6667, 0.5476], ["C", 0.5, 0.1667, 0.5476], ["C", 0.6667, 0.5, 0.5476], ["C", 0.8333, 0.8333, 0.5476], ["C", 0.6667, 1.0, 0.5476], ["C", 0.8333, 0.3333, 0.5476], ["C", 0.0, 0.6667, 0.5476], ["C", 0.0, 0.1667, 0.5476], ["Si", 0.1667, 0.5, 0.5049], ["Si", 0.3333, 0.8333, 0.5049], ["Si", 0.1667, 1.0, 0.5049], ["Si", 0.3333, 0.3333, 0.5049], ["Si", 0.5, 0.6667, 0.5049], ["Si", 0.5, 0.1667, 0.5049], ["Si", 0.6667, 0.5, 0.5049], ["Si", 0.8333, 0.8333, 0.5049], ["Si", 0.6667, 1.0, 0.5049], ["Si", 0.8333, 0.3333, 0.5049], ["Si", 0.0, 0.6667, 0.5049], ["Si", 0.0, 0.1667, 0.5049], ["C", 0.1667, 0.6667, 0.4907], ["C", 0.3333, 0.0, 0.4907], ["C", 0.1667, 0.1667, 0.4907], ["C", 0.3333, 0.5, 0.4907], ["C", 0.5, 0.8333, 0.4907], ["C", 0.5, 0.3333, 0.4907], ["C", 0.6667, 0.6667, 0.4907], ["C", 0.8333, 0.0, 0.4907], ["C", 0.6667, 0.1667, 0.4907], ["C", 0.8333, 0.5, 0.4907], ["C", 0.0, 0.8333, 0.4907], ["C", 0.0, 0.3333, 0.4907], ["Si", 0.1667, 0.6667, 0.4481], ["Si", 0.3333, 0.0, 0.4481], ["Si", 0.1667, 0.1667, 0.4481], ["Si", 0.3333, 0.5, 0.4481], ["Si", 0.5, 0.8333, 0.4481], ["Si", 0.5, 0.3333, 0.4481], ["Si", 0.6667, 0.6667, 0.4481], ["Si", 0.8333, 0.0, 0.4481], ["Si", 0.6667, 0.1667, 0.4481], ["Si", 0.8333, 0.5, 0.4481], ["Si", 0.0, 0.8333, 0.4481], ["Si", 0.0, 0.3333, 0.4481], ["C", 1.0, 0.5, 0.434], ["C", 0.1667, 0.8333, 0.434], ["C", 0.0, 0.0, 0.434], ["C", 0.1667, 0.3333, 0.434], ["C", 0.3333, 0.6667, 0.434], ["C", 0.3333, 0.1667, 0.434], ["C", 0.5, 0.5, 0.434], ["C", 0.6667, 0.8333, 0.434], ["C", 0.5, 1.0, 0.434], ["C", 0.6667, 0.3333, 0.434], ["C", 0.8333, 0.6667, 0.434], ["C", 0.8333, 0.1667, 0.434], ["Si", 1.0, 0.5, 0.3912], ["Si", 0.1667, 0.8333, 0.3912], ["Si", 0.0, 0.0, 0.3912], ["Si", 0.1667, 0.3333, 0.3912], ["Si", 0.3333, 0.6667, 0.3912], ["Si", 0.3333, 0.1667, 0.3912], ["Si", 0.5, 0.5, 0.3912], ["Si", 0.6667, 0.8333, 0.3912], ["Si", 0.5, 1.0, 0.3912], ["Si", 0.6667, 0.3333, 0.3912], ["Si", 0.8333, 0.6667, 0.3912], ["Si", 0.8333, 0.1667, 0.3912], ["C", 0.1667, 0.6667, 0.377], ["C", 0.3333, 0.0, 0.377], ["C", 0.1667, 0.1667, 0.377], ["C", 0.3333, 0.5, 0.377], ["C", 0.5, 0.8333, 0.377], ["C", 0.5, 0.3333, 0.377], ["C", 0.6667, 0.6667, 0.377], ["C", 0.8333, 0.0, 0.377], ["C", 0.6667, 0.1667, 0.377], ["C", 0.8333, 0.5, 0.377], ["C", 0.0, 0.8333, 0.377], ["C", 0.0, 0.3333, 0.377], ["H", 0.1667, 0.6667, 0.3528], ["H", 0.3333, 0.0, 0.3528], ["H", 0.1667, 0.1667, 0.3528], ["H", 0.3333, 0.5, 0.3528], ["H", 0.5, 0.8333, 0.3528], ["H", 0.5, 0.3333, 0.3528], ["H", 0.6667, 0.6667, 0.3528], ["H", 0.8333, 0.0, 0.3528], ["H", 0.6667, 0.1667, 0.3528], ["H", 0.8333, 0.5, 0.3528], ["H", 0.0, 0.8333, 0.3528], ["H", 0.0, 0.3333, 0.3528], ["Si", 0.0022, 0.5079, 0.0006], ["Si", 0.1683, 0.8365, 0.0004], ["Si", 0.0034, 0.0021, 0.0007], ["Si", 0.1749, 0.3398, 0.9957], ["Si", 0.3342, 0.6734, 0.0004], ["Si", 0.3392, 0.1691, 0.0003], ["Si", 0.5038, 0.5002, 0.0017], ["Si", 0.6625, 0.8301, 0.9995], ["Si", 0.5041, 0.002, 0.0004], ["Si", 0.6699, 0.334, 0.0003], ["Si", 0.8307, 0.6686, 0.0004], ["Si", 0.8375, 0.1725, 0.0002], ["C", 0.1672, 0.6703, 0.0149], ["C", 0.3361, 0.0014, 0.0141], ["C", 0.1705, 0.1713, 0.0128], ["C", 0.3351, 0.5034, 0.0129], ["C", 0.5018, 0.836, 0.0148], ["C", 0.503, 0.333, 0.0151], ["C", 0.6676, 0.6691, 0.0151], ["C", 0.8342, 0.0018, 0.0129], ["C", 0.6705, 0.1683, 0.0146], ["C", 0.8337, 0.503, 0.0143], ["C", 0.0002, 0.8348, 0.0143], ["C", 0.006, 0.339, 0.0123], ["Si", 0.1667, 0.6673, 0.0571], ["Si", 0.3338, 0.0001, 0.0568], ["Si", 0.1675, 0.1682, 0.0562], ["Si", 0.3328, 0.5001, 0.0562], ["Si", 0.5004, 0.8337, 0.057], ["Si", 0.5005, 0.3329, 0.0572], ["Si", 0.6669, 0.6673, 0.0572], ["Si", 0.8331, 0.0002, 0.0564], ["Si", 0.6674, 0.1668, 0.057], ["Si", 0.8331, 0.5005, 0.0569], ["Si", 0.9999, 0.8335, 0.0569], ["Si", 0.0017, 0.3344, 0.0561], ["C", 0.1667, 0.5, 0.0709], ["C", 0.3333, 0.8333, 0.0709], ["C", 0.1667, 1.0, 0.0709], ["C", 0.3333, 0.3333, 0.0709], ["C", 0.5, 0.6667, 0.0709], ["C", 0.5, 0.1667, 0.0709], ["C", 0.6667, 0.5, 0.0709], ["C", 0.8333, 0.8333, 0.0709], ["C", 0.6667, 1.0, 0.0709], ["C", 0.8333, 0.3333, 0.0709], ["C", 0.0, 0.6667, 0.0709], ["C", 0.0, 0.1667, 0.0709], ["Si", 0.1667, 0.5, 0.1137], ["Si", 0.3333, 0.8333, 0.1137], ["Si", 0.1667, 1.0, 0.1137], ["Si", 0.3333, 0.3333, 0.1137], ["Si", 0.5, 0.6667, 0.1137], ["Si", 0.5, 0.1667, 0.1137], ["Si", 0.6667, 0.5, 0.1137], ["Si", 0.8333, 0.8333, 0.1137], ["Si", 0.6667, 1.0, 0.1137], ["Si", 0.8333, 0.3333, 0.1137], ["Si", 0.0, 0.6667, 0.1137], ["Si", 0.0, 0.1667, 0.1137], ["C", 0.1667, 0.6667, 0.1279], ["C", 0.3333, 0.0, 0.1279], ["C", 0.1667, 0.1667, 0.1279], ["C", 0.3333, 0.5, 0.1279], ["C", 0.5, 0.8333, 0.1279], ["C", 0.5, 0.3333, 0.1279], ["C", 0.6667, 0.6667, 0.1279], ["C", 0.8333, 0.0, 0.1279], ["C", 0.6667, 0.1667, 0.1279], ["C", 0.8333, 0.5, 0.1279], ["C", 0.0, 0.8333, 0.1279], ["C", 0.0, 0.3333, 0.1279], ["Si", 0.1667, 0.6667, 0.1705], ["Si", 0.3333, 0.0, 0.1705], ["Si", 0.1667, 0.1667, 0.1705], ["Si", 0.3333, 0.5, 0.1705], ["Si", 0.5, 0.8333, 0.1705], ["Si", 0.5, 0.3333, 0.1705], ["Si", 0.6667, 0.6667, 0.1705], ["Si", 0.8333, 0.0, 0.1705], ["Si", 0.6667, 0.1667, 0.1705], ["Si", 0.8333, 0.5, 0.1705], ["Si", 0.0, 0.8333, 0.1705], ["Si", 0.0, 0.3333, 0.1705], ["C", 1.0, 0.5, 0.1846], ["C", 0.1667, 0.8333, 0.1846], ["C", 0.0, 0.0, 0.1846], ["C", 0.1667, 0.3333, 0.1846], ["C", 0.3333, 0.6667, 0.1846], ["C", 0.3333, 0.1667, 0.1846], ["C", 0.5, 0.5, 0.1846], ["C", 0.6667, 0.8333, 0.1846], ["C", 0.5, 1.0, 0.1846], ["C", 0.6667, 0.3333, 0.1846], ["C", 0.8333, 0.6667, 0.1846], ["C", 0.8333, 0.1667, 0.1846], ["Si", 1.0, 0.5, 0.2273], ["Si", 0.1667, 0.8333, 0.2273], ["Si", 0.0, 0.0, 0.2273], ["Si", 0.1667, 0.3333, 0.2273], ["Si", 0.3333, 0.6667, 0.2273], ["Si", 0.3333, 0.1667, 0.2273], ["Si", 0.5, 0.5, 0.2273], ["Si", 0.6667, 0.8333, 0.2273], ["Si", 0.5, 1.0, 0.2273], ["Si", 0.6667, 0.3333, 0.2273], ["Si", 0.8333, 0.6667, 0.2273], ["Si", 0.8333, 0.1667, 0.2273], ["C", 0.1667, 0.6667, 0.2416], ["C", 0.3333, 0.0, 0.2416], ["C", 0.1667, 0.1667, 0.2416], ["C", 0.3333, 0.5, 0.2416], ["C", 0.5, 0.8333, 0.2416], ["C", 0.5, 0.3333, 0.2416], ["C", 0.6667, 0.6667, 0.2416], ["C", 0.8333, 0.0, 0.2416], ["C", 0.6667, 0.1667, 0.2416], ["C", 0.8333, 0.5, 0.2416], ["C", 0.0, 0.8333, 0.2416], ["C", 0.0, 0.3333, 0.2416], ["H", 0.1667, 0.6667, 0.2657], ["H", 0.3333, 0.0, 0.2657], ["H", 0.1667, 0.1667, 0.2657], ["H", 0.3333, 0.5, 0.2657], ["H", 0.5, 0.8333, 0.2657], ["H", 0.5, 0.3333, 0.2657], ["H", 0.6667, 0.6667, 0.2657], ["H", 0.8333, 0.0, 0.2657], ["H", 0.6667, 0.1667, 0.2657], ["H", 0.8333, 0.5, 0.2657], ["H", 0.0, 0.8333, 0.2657], ["H", 0.0, 0.3333, 0.2657], ["O", 0.8166, 0.1484, 0.6573], ["N", 0.0189, 0.9124, 0.7782], ["O", 0.7529, 0.0793, 0.7125], ["O", 0.7259, 0.9362, 0.781], ["O", 0.9887, 0.0452, 0.9069], ["N", 0.4289, 0.5987, 0.9197], ["Zr", 0.0041, 0.6922, 0.683], ["Zr", 0.4341, 0.3137, 0.8743], ["O", 0.668, 0.3649, 0.724], ["Zr", 0.7552, 0.2503, 0.6917], ["O", 0.9815, 0.9974, 0.6559], ["N", 0.6547, 0.824, 0.9605], ["Zr", 0.5286, 0.1747, 0.9326], ["O", 0.9089, 0.2216, 0.8709], ["N", 0.1859, 0.3369, 0.9561], ["N", 0.1443, 0.4338, 0.7555], ["O", 0.8733, 0.7513, 0.8435], ["Zr", 0.4716, 0.8094, 0.9314], ["O", 0.0969, 0.8403, 0.8974], ["Zr", 0.8521, 0.8962, 0.8744], ["O", 0.1723, 0.8455, 0.6562], ["O", 0.6254, 0.106, 0.7683], ["O", 0.326, 0.1096, 0.9068], ["Si", 0.2617, 0.4445, 0.9236], ["O", 0.8125, 0.7179, 0.9027], ["Zr", 0.8267, 0.8355, 0.8045], ["O", 0.535, 0.5278, 0.8652], ["O", 0.6361, 0.8022, 0.7117], ["O", 0.6527, 0.8222, 0.655], ["O", 0.2797, 0.5373, 0.8585], ["Si", 0.1115, 0.3743, 0.7185], ["O", 0.1558, 0.8352, 0.9635], ["O", 0.6881, 0.8402, 0.8444], ["O", 0.0596, 0.62, 0.7233], ["O", 0.4904, 0.1554, 0.8624], ["O", 0.1564, 0.2033, 0.7774], ["N", 0.1451, 0.8895, 0.7177], ["O", 0.5256, 0.4907, 0.7002], ["O", 0.5978, 0.5509, 0.7511], ["O", 0.8299, 0.6436, 0.717], ["Zr", 0.1853, 0.15, 0.9319], ["Si", 0.6606, 0.5162, 0.7207], ["O", 0.3481, 0.1671, 0.963], ["O", 0.6757, 0.3202, 0.9638], ["O", 0.6993, 0.9079, 0.9036], ["Zr", 0.9205, 0.3692, 0.93], ["O", 0.4179, 0.8049, 0.7688], ["Si", 0.1925, 0.5949, 0.8796], ["O", 0.262, 0.2321, 0.843], ["O", 0.5596, 0.3785, 0.9134], ["O", 0.5206, 0.494, 0.966], ["O", 0.1798, 0.3244, 0.6551], ["O", 0.1376, 0.2375, 0.7125], ["Zr", 0.8915, 0.6049, 0.8678], ["Zr", 0.3229, 0.8659, 0.8024], ["O", 0.5105, 0.0068, 0.9633], ["Zr", 0.3081, 0.9413, 0.8798], ["Zr", 0.5736, 0.9247, 0.7353], ["O", 0.0779, 0.6126, 0.8588], ["Zr", 0.4689, 0.6682, 0.6832], ["O", 0.8149, 0.6345, 0.7861], ["O", 0.4626, 0.504, 0.6526], ["O", 0.7265, 0.2354, 0.9103], ["O", 0.146, 0.7144, 0.7793], ["O", 0.2949, 0.7478, 0.8965], ["O", 0.4814, 0.0034, 0.6571], ["Si", 0.0826, 0.3082, 0.7832], ["O", 0.9272, 0.9582, 0.7199], ["Zr", 0.8229, 0.9964, 0.9401], ["O", 0.0045, 0.5371, 0.6569], ["Zr", 0.4936, 0.6635, 0.8408], ["O", 0.0041, 0.0036, 0.9629], ["N", 0.1196, 0.4583, 0.9061], ["O", 0.5723, 0.3551, 0.7882], ["O", 0.3363, 0.0583, 0.7814], ["O", 0.3882, 0.7923, 0.7102], ["Zr", 0.8201, 0.9683, 0.6848], ["O", 0.9064, 0.2143, 0.7795], ["O", 0.702, 0.1099, 0.8236], ["O", 0.9978, 0.5225, 0.9634], ["O", 0.7592, 0.4092, 0.8532], ["O", 0.844, 0.6785, 0.6562], ["Zr", 0.3329, 0.9996, 0.6892], ["O", 0.3468, 0.1828, 0.7194], ["Zr", 0.1177, 0.0561, 0.7375], ["Zr", 0.1707, 0.0691, 0.8116], ["O", 0.5858, 0.6197, 0.8052], ["O", 0.8476, 0.1799, 0.9618], ["O", 0.3306, 0.1625, 0.658], ["O", 0.4845, 0.9892, 0.9074], ["O", 0.2684, 0.508, 0.7047], ["Zr", 0.9904, 0.7302, 0.7537], ["O", 0.6825, 0.3259, 0.6576], ["O", 0.3407, 0.6812, 0.6531], ["O", 0.4055, 0.8047, 0.8345], ["O", 0.9047, 0.5339, 0.911], ["N", 0.2582, 0.3127, 0.8996], ["Zr", 0.3257, 0.325, 0.6837], ["O", 0.5159, 0.0772, 0.7168], ["O", 0.825, 0.6725, 0.9629], ["O", 0.229, 0.9359, 0.8355], ["O", 0.1132, 0.3585, 0.8177], ["Si", 0.6374, 0.5261, 0.7845], ["Zr", 0.9959, 0.7222, 0.9344], ["Zr", 0.6095, 0.5829, 0.9276], ["O", 0.9781, 0.018, 0.8339], ["Zr", 0.241, 0.6518, 0.743], ["O", 0.3318, 0.698, 0.9644], ["Zr", 0.7108, 0.2099, 0.8621], ["Zr", 0.1161, 0.3029, 0.861], ["O", 0.9595, 0.3487, 0.7054], ["Zr", 0.5039, 0.2007, 0.7538], ["Si", 0.746, 0.0952, 0.79]]}, "structure_after_r2scan": {"lattice_angstrom": [[9.228, 5.328, 0.0], [-9.228, 5.328, 0.0], [0.0, 0.0, 44.303]], "sites_fractional": [["Si", 0.9971, 0.5014, 0.6205], ["Si", 0.1665, 0.8337, 0.6183], ["Si", 0.9957, 0.9978, 0.6193], ["Si", 0.1681, 0.3315, 0.6191], ["Si", 0.3324, 0.6661, 0.6177], ["Si", 0.3306, 0.1632, 0.6187], ["Si", 0.493, 0.4993, 0.6167], ["Si", 0.6626, 0.8309, 0.6174], ["Si", 0.4959, 0.9988, 0.6204], ["Si", 0.6681, 0.3321, 0.6197], ["Si", 0.8327, 0.6663, 0.6192], ["Si", 0.8307, 0.163, 0.6181], ["C", 0.1642, 0.6657, 0.6051], ["C", 0.3319, 0.9992, 0.6046], ["C", 0.1645, 0.1633, 0.6048], ["C", 0.3283, 0.4987, 0.6028], ["C", 0.4984, 0.8347, 0.6043], ["C", 0.4988, 0.3317, 0.6057], ["C", 0.6651, 0.6649, 0.6047], ["C", 0.8306, 0.9977, 0.6041], ["C", 0.6641, 0.1641, 0.6051], ["C", 0.8316, 0.4995, 0.6049], ["C", 0.9992, 0.8331, 0.6049], ["C", 0.9992, 0.3335, 0.6065], ["Si", 0.1657, 0.666, 0.5621], ["Si", 0.333, 0.9998, 0.5619], ["Si", 0.1663, 0.1657, 0.5621], ["Si", 0.3319, 0.4996, 0.5612], ["Si", 0.5, 0.8343, 0.5618], ["Si", 0.4999, 0.3327, 0.5622], ["Si", 0.6667, 0.6663, 0.5618], ["Si", 0.8327, 0.9995, 0.5617], ["Si", 0.6658, 0.1657, 0.5622], ["Si", 0.8331, 0.4998, 0.5622], ["Si", 0.0, 0.8334, 0.5621], ["Si", 0.0001, 0.334, 0.5626], ["C", 0.1667, 0.5, 0.5476], ["C", 0.3333, 0.8333, 0.5476], ["C", 0.1667, 1.0, 0.5476], ["C", 0.3333, 0.3333, 0.5476], ["C", 0.5, 0.6667, 0.5476], ["C", 0.5, 0.1667, 0.5476], ["C", 0.6667, 0.5, 0.5476], ["C", 0.8333, 0.8333, 0.5476], ["C", 0.6667, 1.0, 0.5476], ["C", 0.8333, 0.3333, 0.5476], ["C", 0.0, 0.6667, 0.5476], ["C", 0.0, 0.1667, 0.5476], ["Si", 0.1667, 0.5, 0.5049], ["Si", 0.3333, 0.8333, 0.5049], ["Si", 0.1667, 1.0, 0.5049], ["Si", 0.3333, 0.3333, 0.5049], ["Si", 0.5, 0.6667, 0.5049], ["Si", 0.5, 0.1667, 0.5049], ["Si", 0.6667, 0.5, 0.5049], ["Si", 0.8333, 0.8333, 0.5049], ["Si", 0.6667, 1.0, 0.5049], ["Si", 0.8333, 0.3333, 0.5049], ["Si", 0.0, 0.6667, 0.5049], ["Si", 0.0, 0.1667, 0.5049], ["C", 0.1667, 0.6667, 0.4907], ["C", 0.3333, 0.0, 0.4907], ["C", 0.1667, 0.1667, 0.4907], ["C", 0.3333, 0.5, 0.4907], ["C", 0.5, 0.8333, 0.4907], ["C", 0.5, 0.3333, 0.4907], ["C", 0.6667, 0.6667, 0.4907], ["C", 0.8333, 0.0, 0.4907], ["C", 0.6667, 0.1667, 0.4907], ["C", 0.8333, 0.5, 0.4907], ["C", 0.0, 0.8333, 0.4907], ["C", 0.0, 0.3333, 0.4907], ["Si", 0.1667, 0.6667, 0.4481], ["Si", 0.3333, 0.0, 0.4481], ["Si", 0.1667, 0.1667, 0.4481], ["Si", 0.3333, 0.5, 0.4481], ["Si", 0.5, 0.8333, 0.4481], ["Si", 0.5, 0.3333, 0.4481], ["Si", 0.6667, 0.6667, 0.4481], ["Si", 0.8333, 0.0, 0.4481], ["Si", 0.6667, 0.1667, 0.4481], ["Si", 0.8333, 0.5, 0.4481], ["Si", 0.0, 0.8333, 0.4481], ["Si", 0.0, 0.3333, 0.4481], ["C", 1.0, 0.5, 0.434], ["C", 0.1667, 0.8333, 0.434], ["C", 0.0, 0.0, 0.434], ["C", 0.1667, 0.3333, 0.434], ["C", 0.3333, 0.6667, 0.434], ["C", 0.3333, 0.1667, 0.434], ["C", 0.5, 0.5, 0.434], ["C", 0.6667, 0.8333, 0.434], ["C", 0.5, 1.0, 0.434], ["C", 0.6667, 0.3333, 0.434], ["C", 0.8333, 0.6667, 0.434], ["C", 0.8333, 0.1667, 0.434], ["Si", 1.0, 0.5, 0.3912], ["Si", 0.1667, 0.8333, 0.3912], ["Si", 0.0, 0.0, 0.3912], ["Si", 0.1667, 0.3333, 0.3912], ["Si", 0.3333, 0.6667, 0.3912], ["Si", 0.3333, 0.1667, 0.3912], ["Si", 0.5, 0.5, 0.3912], ["Si", 0.6667, 0.8333, 0.3912], ["Si", 0.5, 1.0, 0.3912], ["Si", 0.6667, 0.3333, 0.3912], ["Si", 0.8333, 0.6667, 0.3912], ["Si", 0.8333, 0.1667, 0.3912], ["C", 0.1667, 0.6667, 0.377], ["C", 0.3333, 0.0, 0.377], ["C", 0.1667, 0.1667, 0.377], ["C", 0.3333, 0.5, 0.377], ["C", 0.5, 0.8333, 0.377], ["C", 0.5, 0.3333, 0.377], ["C", 0.6667, 0.6667, 0.377], ["C", 0.8333, 0.0, 0.377], ["C", 0.6667, 0.1667, 0.377], ["C", 0.8333, 0.5, 0.377], ["C", 0.0, 0.8333, 0.377], ["C", 0.0, 0.3333, 0.377], ["H", 0.1667, 0.6667, 0.3528], ["H", 0.3333, 0.0, 0.3528], ["H", 0.1667, 0.1667, 0.3528], ["H", 0.3333, 0.5, 0.3528], ["H", 0.5, 0.8333, 0.3528], ["H", 0.5, 0.3333, 0.3528], ["H", 0.6667, 0.6667, 0.3528], ["H", 0.8333, 0.0, 0.3528], ["H", 0.6667, 0.1667, 0.3528], ["H", 0.8333, 0.5, 0.3528], ["H", 0.0, 0.8333, 0.3528], ["H", 0.0, 0.3333, 0.3528], ["Si", 0.0017, 0.5041, 0.9993], ["Si", 0.1678, 0.8344, 0.0001], ["Si", 0.0035, 0.0013, 0.0009], ["Si", 0.1744, 0.3379, 0.9953], ["Si", 0.3351, 0.6718, 0.9994], ["Si", 0.3384, 0.1675, 0.0004], ["Si", 0.5035, 0.4985, 0.0018], ["Si", 0.6639, 0.8302, 0.9993], ["Si", 0.5031, 0.0002, 0.0003], ["Si", 0.6675, 0.3318, 0.0004], ["Si", 0.8311, 0.6666, 0.0002], ["Si", 0.837, 0.1705, 0.9995], ["C", 0.1673, 0.6679, 0.014], ["C", 0.3352, 0.9998, 0.014], ["C", 0.1704, 0.1701, 0.0127], ["C", 0.3352, 0.5024, 0.0126], ["C", 0.5016, 0.8343, 0.0145], ["C", 0.5017, 0.3315, 0.0154], ["C", 0.6681, 0.668, 0.0148], ["C", 0.8346, 0.0011, 0.013], ["C", 0.6703, 0.1668, 0.0144], ["C", 0.8341, 0.501, 0.0137], ["C", 0.0001, 0.8335, 0.0141], ["C", 0.0053, 0.3368, 0.0118], ["Si", 0.1666, 0.6667, 0.0566], ["Si", 0.3336, 0.9997, 0.0567], ["Si", 0.1676, 0.168, 0.0562], ["Si", 0.3327, 0.4999, 0.056], ["Si", 0.5003, 0.8333, 0.0568], ["Si", 0.5002, 0.3325, 0.0573], ["Si", 0.667, 0.6672, 0.057], ["Si", 0.833, 0.0, 0.0564], ["Si", 0.6674, 0.1664, 0.0568], ["Si", 0.8333, 0.5001, 0.0566], ["Si", 0.9998, 0.8331, 0.0568], ["Si", 0.0015, 0.3341, 0.0558], ["C", 0.1667, 0.5, 0.0709], ["C", 0.3333, 0.8333, 0.0709], ["C", 0.1667, 1.0, 0.0709], ["C", 0.3333, 0.3333, 0.0709], ["C", 0.5, 0.6667, 0.0709], ["C", 0.5, 0.1667, 0.0709], ["C", 0.6667, 0.5, 0.0709], ["C", 0.8333, 0.8333, 0.0709], ["C", 0.6667, 1.0, 0.0709], ["C", 0.8333, 0.3333, 0.0709], ["C", 0.0, 0.6667, 0.0709], ["C", 0.0, 0.1667, 0.0709], ["Si", 0.1667, 0.5, 0.1137], ["Si", 0.3333, 0.8333, 0.1137], ["Si", 0.1667, 1.0, 0.1137], ["Si", 0.3333, 0.3333, 0.1137], ["Si", 0.5, 0.6667, 0.1137], ["Si", 0.5, 0.1667, 0.1137], ["Si", 0.6667, 0.5, 0.1137], ["Si", 0.8333, 0.8333, 0.1137], ["Si", 0.6667, 1.0, 0.1137], ["Si", 0.8333, 0.3333, 0.1137], ["Si", 0.0, 0.6667, 0.1137], ["Si", 0.0, 0.1667, 0.1137], ["C", 0.1667, 0.6667, 0.1279], ["C", 0.3333, 0.0, 0.1279], ["C", 0.1667, 0.1667, 0.1279], ["C", 0.3333, 0.5, 0.1279], ["C", 0.5, 0.8333, 0.1279], ["C", 0.5, 0.3333, 0.1279], ["C", 0.6667, 0.6667, 0.1279], ["C", 0.8333, 0.0, 0.1279], ["C", 0.6667, 0.1667, 0.1279], ["C", 0.8333, 0.5, 0.1279], ["C", 0.0, 0.8333, 0.1279], ["C", 0.0, 0.3333, 0.1279], ["Si", 0.1667, 0.6667, 0.1705], ["Si", 0.3333, 0.0, 0.1705], ["Si", 0.1667, 0.1667, 0.1705], ["Si", 0.3333, 0.5, 0.1705], ["Si", 0.5, 0.8333, 0.1705], ["Si", 0.5, 0.3333, 0.1705], ["Si", 0.6667, 0.6667, 0.1705], ["Si", 0.8333, 0.0, 0.1705], ["Si", 0.6667, 0.1667, 0.1705], ["Si", 0.8333, 0.5, 0.1705], ["Si", 0.0, 0.8333, 0.1705], ["Si", 0.0, 0.3333, 0.1705], ["C", 1.0, 0.5, 0.1846], ["C", 0.1667, 0.8333, 0.1846], ["C", 0.0, 0.0, 0.1846], ["C", 0.1667, 0.3333, 0.1846], ["C", 0.3333, 0.6667, 0.1846], ["C", 0.3333, 0.1667, 0.1846], ["C", 0.5, 0.5, 0.1846], ["C", 0.6667, 0.8333, 0.1846], ["C", 0.5, 1.0, 0.1846], ["C", 0.6667, 0.3333, 0.1846], ["C", 0.8333, 0.6667, 0.1846], ["C", 0.8333, 0.1667, 0.1846], ["Si", 1.0, 0.5, 0.2273], ["Si", 0.1667, 0.8333, 0.2273], ["Si", 0.0, 0.0, 0.2273], ["Si", 0.1667, 0.3333, 0.2273], ["Si", 0.3333, 0.6667, 0.2273], ["Si", 0.3333, 0.1667, 0.2273], ["Si", 0.5, 0.5, 0.2273], ["Si", 0.6667, 0.8333, 0.2273], ["Si", 0.5, 1.0, 0.2273], ["Si", 0.6667, 0.3333, 0.2273], ["Si", 0.8333, 0.6667, 0.2273], ["Si", 0.8333, 0.1667, 0.2273], ["C", 0.1667, 0.6667, 0.2416], ["C", 0.3333, 0.0, 0.2416], ["C", 0.1667, 0.1667, 0.2416], ["C", 0.3333, 0.5, 0.2416], ["C", 0.5, 0.8333, 0.2416], ["C", 0.5, 0.3333, 0.2416], ["C", 0.6667, 0.6667, 0.2416], ["C", 0.8333, 0.0, 0.2416], ["C", 0.6667, 0.1667, 0.2416], ["C", 0.8333, 0.5, 0.2416], ["C", 0.0, 0.8333, 0.2416], ["C", 0.0, 0.3333, 0.2416], ["H", 0.1667, 0.6667, 0.2657], ["H", 0.3333, 0.0, 0.2657], ["H", 0.1667, 0.1667, 0.2657], ["H", 0.3333, 0.5, 0.2657], ["H", 0.5, 0.8333, 0.2657], ["H", 0.5, 0.3333, 0.2657], ["H", 0.6667, 0.6667, 0.2657], ["H", 0.8333, 0.0, 0.2657], ["H", 0.6667, 0.1667, 0.2657], ["H", 0.8333, 0.5, 0.2657], ["H", 0.0, 0.8333, 0.2657], ["H", 0.0, 0.3333, 0.2657], ["O", 0.8261, 0.1507, 0.6556], ["N", 0.0143, 0.8968, 0.7777], ["O", 0.7301, 0.0844, 0.7092], ["O", 0.731, 0.9292, 0.7824], ["O", 0.9924, 0.0242, 0.9058], ["N", 0.4417, 0.5931, 0.918], ["Zr", 0.0048, 0.6887, 0.6834], ["Zr", 0.4317, 0.3023, 0.8729], ["O", 0.6759, 0.3387, 0.7198], ["Zr", 0.7925, 0.2757, 0.6874], ["O", 0.977, 0.9927, 0.6559], ["N", 0.6597, 0.8267, 0.9601], ["Zr", 0.5251, 0.1673, 0.9335], ["O", 0.9171, 0.2281, 0.8821], ["N", 0.1846, 0.334, 0.9552], ["N", 0.1487, 0.425, 0.7575], ["O", 0.8723, 0.7313, 0.8423], ["Zr", 0.4802, 0.8038, 0.9301], ["O", 0.0999, 0.8092, 0.8962], ["Zr", 0.8492, 0.8744, 0.8739], ["O", 0.1711, 0.8372, 0.6564], ["O", 0.6024, 0.0767, 0.7754], ["O", 0.3202, 0.0939, 0.9063], ["Si", 0.2716, 0.4432, 0.9232], ["O", 0.8158, 0.6998, 0.9016], ["Zr", 0.823, 0.8152, 0.8037], ["O", 0.5278, 0.5032, 0.8581], ["O", 0.6497, 0.8065, 0.712], ["O", 0.6563, 0.8237, 0.655], ["O", 0.2837, 0.5236, 0.8552], ["Si", 0.1305, 0.3681, 0.7208], ["O", 0.1539, 0.8309, 0.9631], ["O", 0.6851, 0.8165, 0.8437], ["O", 0.0677, 0.6149, 0.7231], ["O", 0.4952, 0.1487, 0.8618], ["O", 0.141, 0.1876, 0.779], ["N", 0.1333, 0.88, 0.716], ["O", 0.5403, 0.4918, 0.7002], ["O", 0.5768, 0.462, 0.7523], ["O", 0.8275, 0.625, 0.719], ["Zr", 0.1858, 0.1417, 0.9319], ["Si", 0.6635, 0.488, 0.72], ["O", 0.3456, 0.1636, 0.963], ["O", 0.6641, 0.3162, 0.964], ["O", 0.7025, 0.8971, 0.9027], ["Zr", 0.9303, 0.3544, 0.9262], ["O", 0.427, 0.7822, 0.769], ["Si", 0.2086, 0.5932, 0.8767], ["O", 0.249, 0.214, 0.8441], ["O", 0.5552, 0.3713, 0.912], ["O", 0.5195, 0.4884, 0.9661], ["O", 0.1866, 0.3218, 0.6554], ["O", 0.1588, 0.2356, 0.714], ["Zr", 0.9079, 0.5983, 0.8672], ["Zr", 0.3514, 0.8797, 0.7996], ["O", 0.5076, 0.003, 0.9632], ["Zr", 0.3134, 0.9325, 0.8789], ["Zr", 0.5783, 0.9196, 0.7367], ["O", 0.0913, 0.6058, 0.856], ["Zr", 0.4811, 0.6672, 0.6836], ["O", 0.8157, 0.6151, 0.784], ["O", 0.469, 0.5008, 0.6529], ["O", 0.7208, 0.2314, 0.9118], ["O", 0.1674, 0.7244, 0.778], ["O", 0.3209, 0.7466, 0.8917], ["O", 0.4786, 0.0011, 0.6574], ["Si", 0.0691, 0.2941, 0.7843], ["O", 0.9307, 0.9807, 0.7209], ["Zr", 0.8283, 0.9922, 0.9389], ["O", 0.9894, 0.5145, 0.6581], ["Zr", 0.4929, 0.6486, 0.8365], ["O", 0.0057, 0.0048, 0.963], ["N", 0.1387, 0.4658, 0.9045], ["O", 0.5886, 0.3322, 0.7958], ["O", 0.3267, 0.0625, 0.7794], ["O", 0.3971, 0.7781, 0.7108], ["Zr", 0.8216, 0.9761, 0.6849], ["O", 0.8937, 0.2083, 0.7775], ["O", 0.7309, 0.1044, 0.828], ["O", 0.9983, 0.5136, 0.9618], ["O", 0.7736, 0.3996, 0.8537], ["O", 0.848, 0.6746, 0.6562], ["Zr", 0.3357, 0.9967, 0.6897], ["O", 0.3545, 0.1775, 0.7179], ["Zr", 0.1188, 0.0471, 0.7382], ["Zr", 0.1637, 0.0544, 0.8118], ["O", 0.5909, 0.607, 0.8006], ["O", 0.8482, 0.1742, 0.9609], ["O", 0.3323, 0.1591, 0.6573], ["O", 0.489, 0.9851, 0.907], ["O", 0.2858, 0.5022, 0.7071], ["Zr", 0.9974, 0.7185, 0.7542], ["O", 0.6826, 0.3254, 0.6564], ["O", 0.3453, 0.6736, 0.654], ["O", 0.4152, 0.7998, 0.8313], ["O", 0.9078, 0.5166, 0.9097], ["N", 0.2621, 0.3063, 0.8998], ["Zr", 0.3355, 0.3226, 0.6834], ["O", 0.4743, 0.0348, 0.7257], ["O", 0.8271, 0.6681, 0.9623], ["O", 0.2432, 0.9321, 0.8337], ["O", 0.0849, 0.3305, 0.8198], ["Si", 0.6417, 0.4956, 0.7866], ["Zr", 0.9976, 0.7017, 0.935], ["Zr", 0.6173, 0.5723, 0.9287], ["O", 0.9691, 0.9943, 0.8339], ["Zr", 0.2503, 0.6434, 0.7434], ["O", 0.3374, 0.6931, 0.963], ["Zr", 0.7111, 0.2015, 0.8648], ["Zr", 0.1166, 0.2966, 0.863], ["O", 0.984, 0.3406, 0.7054], ["Zr", 0.505, 0.1998, 0.7548], ["Si", 0.745, 0.0843, 0.7928]]}, "definitions": "The barrier for holes is the channel's valence edge less the insulator's, and that for electrons is the insulator's conduction edge less the channel's. By our own rule, the glass's valence edge passes over one filled level for every 20 anions, which in oxides usually puts it 0.2 to 0.7 eV under the highest, and with nitrogen can put it further. Its conduction edge passes over up to as many empty levels that are spread over fewer than ten atoms.", "run_times": ["r²SCAN and HSE06 on the channel's crystal (8 atoms): 8 s on 16 vCPUs (Intel Xeon).", "melt, quench and vibrations of the glass with PET-MAD, 6 runs (102 atoms): 1,343 to 1,429 s each on 4 vCPUs (AMD EPYC).", "r²SCAN relaxation of the glass in the DFT code, 6 runs (102 atoms): 193 to 798 s each on 16 vCPUs (AMD EPYC, Intel Xeon).", "levels of the glass in the DFT code, once with HSE06 and twice with dielectric-dependent PBE0, 6 runs (102 atoms): 221 to 523 s each on 16 vCPUs (AMD EPYC, Intel Xeon).", "melt and quench of the insulator on the channel with PET-MAD, 10 runs (281 atoms): 931 to 1,054 s each on 16 vCPUs (AMD EPYC, Intel Xeon).", "r²SCAN relaxation of the stack in the DFT code, 10 runs (377 atoms): 190 to 599 s each on 16 vCPUs (Intel Xeon)."]}